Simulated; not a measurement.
{"formula": "Li2TeCl6", "space_group": "P-31m", "property": "refractive index and optical absorption", "method": {"name": "r²SCAN+rVV10 by independent particles, moved to HSE06's gap, without excitons, local fields, phonons or spin–orbit coupling", "program": "dft", "known_error": "In our tests on 54 crystals with direct gaps over 1.2 eV, it missed the refractive index measured below the gap by 3% on average, while Abbe numbers were about a quarter too high, and absorption near the edge was often only half the measured."}, "notes": ["Local fields would lower the index and the absorption most for light polarised perpendicular to its layers. In our tests on four layered semiconductors, that index less the one within the layers was 0.2 to 0.6 too high, so a large birefringence may be half the real one, and a small one many times too small or of the wrong sign. If p, d or f levels of Te form a band edge, spin–orbit coupling mixes them, which can shrink the spread between polarisations.", "The onsets share the error of HSE06's gap. In our tests on 150 semiconductors to which it gave 1 to 4 eV, HSE06 missed the measured gap by 0.3 eV on average, and was up to about 1 eV too narrow in ionic ones.", "The remaining notes are on the crystal's structure and ground state.", "The gap of a halide in r²SCAN+rVV10 is typically 25 to 35% too narrow, by our tests.", "With spin–orbit coupling a gap in r²SCAN+rVV10 is usually too narrow, so it needn't be nearer the real one than the gap without."], "caution": "Some of these results are doubtful; see the notes after them.", "values": {"refractive_index_at_long_wavelengths": 2.12, "electronic_permittivity": 4.49, "refractive_index_at_589_nm": 2.24, "refractive_index_at_589_nm_by_polarisation": {"across c": 2.27, "along c": 2.2}, "birefringence_at_long_wavelengths": 0.064, "birefringence_at_589_nm": 0.066, "abbe_number": 11, "onset_of_direct_absorption_at_1_per_μm_eV": 3.46, "onset_above_band_gap_eV": 0.03, "onset_of_direct_absorption_at_10_per_μm_eV": 3.7, "direct_absorption_at_589_nm_per_μm": 0, "efficiency_of_an_ideal_solar_cell_0.5_μm_thick_by_direct_absorption_percent": 1.4}, "structure": {"cell": {"a": 6.38, "c": 5.874}, "sites": [["Li", "2c", "1/3", "2/3", 0], ["Te", "1a", 0, 0, 0], ["Cl", "6k", 0.3335, 0, 0.2415]], "relaxed_in": "r²SCAN+rVV10", "starting_structure": "a calculated one, made by putting other elements into a structure from the Materials Project or the Crystallography Open Database and relaxing it with the learned potential PET-OMat"}, "ground_state": {"method": "r²SCAN+rVV10", "program": "dft", "energy_above_hull_meV_per_atom": 9, "magnetic_order": "none"}, "notes_on_the_results": {"notes": ["Every transition is moved up by 0.51 eV, which makes the least direct gap 3.43 eV, as in HSE06. That is also its band gap.", "The transition across r²SCAN+rVV10's least direct gap, at A, is allowed: its Kane energy 2|p|²/m is 1.11 eV, as a mean over polarisations (0.00 across c and 3.3 along c).", "Some polarisation reaches 1 per μm at 3.43 eV, and at 3.60 eV all of them do, a spread of 0.18 eV. By axis, it is first reached at 3.60 eV across c and 3.43 eV along c.", "Up to 10 eV, the mean ε₂, smoothed by 0.1 eV, has peaks of 8.9 at 4.0 eV and 8.3 at 5.7 eV.", "Spin–orbit coupling, which is left out, narrows the least direct gap by 0.32 eV, and may move the onsets by as much. A solar cell's efficiency could be far from this one."]}, "run_times": {"this_property": ["HSE06 single point with band energies (9 atoms, 4×4×4 k-mesh, bands at 3 k-points): 30 s on 16 vCPUs (AMD EPYC).", "r²SCAN+rVV10 single point with independent-particle optics (9 atoms, 96 k-points, 71 bands, k·p interpolation between the k-points): 32 s on 4 vCPUs (Intel Xeon).", "r²SCAN+rVV10 single point with independent-particle optics (9 atoms, 96 k-points, 1 k-point for the optics, 18 empty bands): 16 s on 4 vCPUs (Intel Xeon).", "Together these used 11 vCPU-minutes."]}}